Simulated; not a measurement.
{"formula": "KLiPa2Se5", "space_group": "I4/mcm", "property": "effective masses", "method": {"name": "r²SCAN+rVV10 without spin–orbit coupling or phonons, as the bare bands' conductivity masses, averaged over each edge's carriers at 300 K", "program": "The DFT code and BoltzTraP2 26.3.1", "known_error": "Our tests don't cover masses that fail their checks, or that are from a gap under 0.1 eV."}, "notes": ["Values are capped at 50 mₑ. A heavier mass is only rough, and the interpolation's noise can make it far too light.", "In reality an actinide's 5f bands are much changed by spin–orbit coupling and by correlation, which are left out, so the figures for any edge that is made of them are only a rough guide.", "The remaining notes are on the crystal's structure and ground state.", "Few compounds of Pa have been made, so a missing competing phase is likelier than usual.", "A partly filled 5f shell has several states in r²SCAN, and a calculation can end in one that is up to 0.1 eV per atom above the lowest, with another gap and another ranking of the magnetic orders.", "r²SCAN puts the filled 5f levels of protactinium too high and the empty ones too low, so the real gap may be much wider than r²SCAN's.", "r²SCAN+rVV10 can choose the wrong magnetic order, or give one to a crystal that really has none."], "caution": "Some of these results are doubtful; see the notes after them.", "structure": {"cell": {"a": 7.886, "c": 14.578}, "sites": [["K", "4a", 0, 0, 0.25], ["Li", "4b", 0, 0.5, 0.25], ["Pa", "8h", 0.1566, 0.6566, 0], ["Se", "4c", 0, 0, 0], ["Se", "16l", 0.149, 0.649, 0.3738]], "relaxed_in": "r²SCAN+rVV10", "starting_structure": "a calculated one from the Alexandria database"}, "values": {"electron_mass_mₑ": null, "hole_mass_mₑ": null}, "ground_state": {"method": "r²SCAN+rVV10", "program": "dft", "energy_above_hull_meV_per_atom": 0, "magnetic_order": "ferromagnetic", "kind_of_order_is_decided_in_this_method": false}, "notes_on_the_results": {"notes": ["Carrier masses, by BoltzTraP2 on the DFT code's bands in r²SCAN+rVV10 without spin–orbit coupling, whose gap is 0.06 eV. They are averaged over the carriers in all of a band edge's valleys at 300 K, with one relaxation time. Below, k is in the reciprocal axes of the conventional cell. The figures in these notes are only a guide, and aren't given as values.", "Electrons, whose edge lies at a point near k = (0.33, 0.33, 0): 6.28 mₑ in the ab plane and 8.29 along c, with a harmonic mean of 6.83. Their density-of-states mass, that of one band with both spins which would hold as many carriers as all their valleys do, is 5.85 mₑ. At the edge's own wavevector, the next band of its spin lies 0.08 eV higher. Among the states within 0.1 eV of the edge, that vertical distance falls to zero. The other spin's edge lies about 0.13 eV higher.", "Holes, whose edge lies at the zone-boundary point k = (0, 0, 1): 2.85 mₑ in the ab plane and 77 along c, with a harmonic mean of 4.20. Their density-of-states mass, that of one band with both spins which would hold as many carriers as all their valleys do, is 2.82 mₑ. At the edge's own wavevector, the next band of its spin lies 0.38 eV lower. Among the states within 0.1 eV of the edge, that vertical distance falls to about 0.09 eV. The other spin's edge lies about 1.09 eV lower.", "With a gap under 0.1 eV the masses are unsure, since a slight error in the levels could close it, or change a light mass greatly.", "The remaining notes are on the crystal's structure and ground state.", "The ground state's moments on protactinium are the spins alone, without the orbital moments that spin–orbit coupling brings. The real moments on protactinium, and their order, may be quite different, or they may vanish.", "The magnetic order is undecided, since the lowest states are too close to rank with confidence."]}, "run_times": {"this_property": ["r²SCAN+rVV10 single point with band energies, 5 runs (18 atoms, 256 k-points, spin-polarised): from 40 s (bands at 20 k-points) to 4.1 min (bands at 320 k-points) on 16 vCPUs (Intel Xeon), summing to 9.6 min.", "BoltzTraP2, band interpolation and Boltzmann transport (18 atoms, 13 bands, 154 irreducible k-points): 4 s on 4 vCPUs (AMD EPYC).", "Together these used 2.6 vCPU-hours."]}}